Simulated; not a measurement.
{"formula": "CeCo9Si4", "space_group": "I4/mcm", "property": "orbital make-up of the electronic states", "method": {"name": "r²SCAN, with Löwdin's projections of the states", "program": "our DFT code", "known_error": "In our tests on 61 crystals, our DFT code and VASP agreed within 0.05 eV on a centre and 1 point on a share nine times in ten, but another choice of orbitals often changes a share by 10 to 60% of itself, and typically moves a centre by 0.1 eV, or by 0.3 for an early metal's d and 0.7 for a metal's p."}, "notes": ["Our DFT code projects the states on free atoms' orbitals, made orthogonal by Löwdin's method, and our own script averages over energy, so counts and shares are approximate.", "A shell's centre is the mean energy of the middle 80% of its filled states, over all its element's atoms, and its marks are the means around their 10% and 90% points. Its count includes its share of the bonds, so a formally empty shell has one too.", "Energies are from the Fermi level, and states are counted down to −12 eV, or −17 for Ce 5d and Si 3p. A shell may have gaps between its marks, so its centre is a mean and needn't be a level. Weight in a distant band can pull a mark far out, and the centre too.", "Densities of states are of both spins, and are converged to about 5%, except beside narrow peaks and in dips. Those at the Fermi level are averaged over about 0.1 eV, so beside a steep edge they take in its tail.", "The rest of the states lies in shells that aren't named, such as most elements' outer s, or in no orbital, as between the atoms. Most metals' empty p shells aren't projected on, so their neighbours' counts and shares take in part of that weight.", "The d shell of Ce is wide enough to take in part of the neighbours' states, so its weight in the filled states and at the Fermi level can be too high.", "These states are calculated without spin–orbit coupling, which would split Ce 4f.", "The remaining notes are on the crystal's structure and ground state.", "r²SCAN leaves the 4f electron of trivalent Ce at the Fermi level, which can make an insulator a metal. A partly filled 4f shell has several states in r²SCAN, and a calculation can end in one that is up to 0.1 eV per atom above the lowest.", "r²SCAN can give a metal moments that are too large, or that the real one lacks, and can choose the wrong order."], "caution": "The crystal's structure or ground state is in some doubt; see the notes after the results.", "values": {"filled_shells": {"Ce 5d": {"electrons_per_atom": 2.6, "centre_eV": -3.11, "lower_mark_eV": -7.8, "upper_mark_eV": -0.6}, "Ce 4f": {"electrons_per_atom": 1.0, "centre_eV": -1.03, "lower_mark_eV": -3.0, "upper_mark_eV": -0.2}, "Co 3d": {"electrons_per_atom": 7.9, "centre_eV": -2.54, "lower_mark_eV": -4.8, "upper_mark_eV": -0.8}, "Si 3p": {"electrons_per_atom": 3.1, "centre_eV": -4.39, "lower_mark_eV": -7.2, "upper_mark_eV": -1.4}}, "states_at_the_fermi_level_per_eV_per_atom": 0.42, "mean_states_per_eV_per_atom_in_ranges_from_the_fermi_level": {"−1.5 to 0 eV": 1.02, "−0.3 to 0 eV": 0.54, "0 to 0.3 eV": 1.12, "0 to 1.5 eV": 1.31}, "shares_at_the_fermi_level_percent": {"Co 3d": 51, "Ce 4f": 18, "Si 3p": 16, "Ce 5d": 7, "the rest": 8}, "states_at_the_fermi_level_per_eV_per_atom_of_its_element": {"Ce 5d": 0.41, "Ce 4f": 1.05, "Co 3d": 0.33, "Si 3p": 0.23}}, "structure": {"cell": {"a": 7.685, "c": 11.585}, "sites": [["Ce", "4a", 0, 0, 0.25], ["Co", "4d", 0, 0.5, 0], ["Co", "16k", 0.0678, 0.1966, 0], ["Co", "16l", 0.1293, 0.6293, 0.3191], ["Si", "16l", 0.1676, 0.6676, 0.1235]], "relaxed_in": "r²SCAN", "starting_structure": "a calculated one from the Materials Project"}, "ground_state": {"method": "r²SCAN", "program": "our DFT code", "energy_above_hull_meV_per_atom": 0, "magnetic_order": "ferromagnetic", "kind_of_order_is_decided_in_this_method": false}, "notes_on_the_results": {"notes": ["Within 1.5 eV of the Fermi level the density of states, per eV and atom and averaged over about 0.1 eV, is highest (2.99) at +0.40 eV. It stays above half of that from +0.23 to +0.68 eV. Within 1.5 eV of the Fermi level it is lowest (0.39) at −0.05 eV.", "The remaining notes are on the crystal's structure and ground state.", "The magnetic order is undecided, since the lowest states are too close to rank with confidence."]}, "run_times": {"this_property": ["Our DFT code, r²SCAN single point with density of states (28 atoms, 6×6×6 k-mesh, 12×12×12 k-mesh for the density of states, spin-polarised): 7.7 min on 16 vCPUs (AMD EPYC)."]}}